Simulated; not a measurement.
{"formula": "CaCuSi", "space_group": "P6_3/mmc", "property": "relaxed structure and formation energy", "method": {"name": "r²SCAN", "program": "dft", "known_error": "On alloys and other crystals with few anions or none in our tests, it missed measured formation enthalpies by 0.05 eV per atom and volumes by 1.5% on average. Its competing phases and elements may have used any of our builds. Put on one zero, their energies agreed within 0.13 meV per atom in nine of ten, but about one magnetic run in fifty ended in another state."}, "notes": ["A learned potential took the relaxation's first steps, and DFT finished it. No distortion of lower symmetry was looked for, except any that an order of spins or orbitals brings, so the crystal may be unstable against one.", "The hull is built from a list of measured and predicted phases of these elements, in the same method. Most of those were relaxed by a learned potential and then loosely by DFT, which in a few left the potential's cell as it was.", "In our tests the cohesive energies of 22 transition metals missed by 0.4 eV per atom on average, and a compound carries its elements' errors in proportion.", "The states at the Fermi level are averaged over about 0.1 eV.", "The formation energy is relative to fcc Ca, fcc Cu and diamond Si."], "caution": "Some of these results are doubtful; see the notes after them.", "structure": {"cell": {"a": 4.018, "c": 8.618}, "sites": [["Ca", "2a", 0, 0, 0], ["Cu", "2c", "1/3", "2/3", 0.25], ["Si", "2d", "1/3", "2/3", 0.75]], "relaxed_in": "r²SCAN", "before_relaxation": {"source": "a calculated one from the Alexandria database", "space_group": "P6_3/mmc", "cell": {"a": 4.025, "c": 8.763}, "sites": [["Ca", "2a", 0, 0, 0], ["Cu", "2c", "1/3", "2/3", 0.25], ["Si", "2d", "1/3", "2/3", 0.75]]}}, "values": {"formation_energy_eV_per_atom": -0.424, "energy_above_hull_meV_per_atom": 12, "cohesive_energy_eV_per_atom": 3.97, "band_gap_eV": 0.0, "states_at_fermi_level_per_eV_per_atom": 0.62, "unenhanced_sommerfeld_coefficient_mJ_per_K2_per_mol_of_atoms": 1.46, "density_g_per_cm3": 3.63, "volume_Å3_per_atom": 20.08, "magnetic_order": "ferromagnetic", "kind_of_order_is_decided_in_this_method": false, "net_moment_μB_per_formula_unit": 0.19, "dimensions_of_bonding": 3, "is_polar": false, "nearest_neighbours_Å": {"Cu–Si": 2.32, "Ca–Cu": 3.17}, "neighbours": {"Ca": "6 Cu at 3.17 Å and 6 Si at 3.17 Å", "Cu": "3 Si at 2.32 Å and 6 Ca at 3.17 Å", "Si": "3 Cu at 2.32 Å and 6 Ca at 3.17 Å"}, "lowest_mixture_of_other_formulas": [{"formula": "CaCu2Si", "space_group": "P6_3/mmc", "share_of_atoms": 0.583, "formation_energy_eV_per_atom": -0.344, "structure_is_from": "Alexandria"}, {"formula": "Ca2CuSi3", "space_group": "Fmmm", "share_of_atoms": 0.25, "formation_energy_eV_per_atom": -0.568, "structure_is_by_analogy": true}, {"formula": "Ca5Si3", "space_group": "I4/mcm", "share_of_atoms": 0.167, "formation_energy_eV_per_atom": -0.564, "structure_is_from": "the Materials Project"}], "energy_above_that_mixture_meV_per_atom": 12}, "notes_on_the_results": {"notes": ["Its moments are too faint for the states to be ranked, so the kind of order isn't decided.", "Another structure of this formula, one built by analogy with a form of CaCuSn, in space group Imm2, lies 10 meV per atom below the crystal. That structure has a formation energy of −0.434 eV per atom and 18.2 Å³ per atom, and is listed with 18 atoms in its primitive cell. On its own mesh of k-points, that structure's gap is zero in r²SCAN.", "The relaxed crystal is itself among the listed phases, one built by analogy with a form of SrCuSi.", "DFT often gives a metal weak moments that the real one lacks, so this one's may not be real."]}, "run_times": {"relaxation_and_ground_state": ["The learned potential PET-MAD, first guess at the structure, which DFT may not use (6 atoms): 12 s on 4 vCPUs (AMD EPYC).", "r²SCAN single point, 7 runs (6 atoms): from 7 s (500 k-points, light settings) to 14 s (864 k-points, spin-polarised) on 4 vCPUs, summing to 69 s.", "r²SCAN single point, 3 runs (12 atoms, spin-polarised, light settings): from 9 s to 11 s (both of those: 250 k-points) on 16 vCPUs (AMD EPYC), summing to 29 s.", "r²SCAN relaxation, 2 runs (6 atoms, spin-polarised): 5 s (405 k-points, 4 steps) and 24 s (864 k-points, 5 steps) on 16 vCPUs.", "r²SCAN single point with band energies (6 atoms, 864 k-points, bands at 158 k-points, spin-polarised): 7 s on 16 vCPUs (AMD EPYC).", "Together these used 23 vCPU-minutes."]}}